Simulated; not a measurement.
{"formula": "Sr2LaTaN4", "space_group": "Pmn2_1", "property": "elastic stiffness", "method": {"name": "r²SCAN, from the stresses under strains of about 1% with the atoms relaxed, at 0 K", "program": "dft", "known_error": "In our tests of r²SCAN on semiconductors and insulators without moments, the bulk modulus was typically 6% from the measured one (167 crystals), and the shear modulus 4%, mostly too high (57)."}, "notes": ["The constants are the independent ones, in Voigt's notation, with x along a and y in the plane of a and b.", "The first three moduli are a polycrystal's, as Hill's means of Reuss's and Voigt's bounds, and they give the sound speeds and the Debye temperature. The hydrostatic bulk modulus is a single crystal's, in the limit of zero pressure. The minimum conductivity is Cahill's estimate of what vibrations alone would carry in the same solid fully disordered, at high temperature, and isn't the crystal's.", "An elastically stable crystal can still have unstable vibrations.", "The values leave out spin–orbit coupling.", "The remaining notes are on the crystal's structure and ground state.", "The gap in r²SCAN is typically 20 to 30% too narrow, by our tests."], "caution": "Some of these results are doubtful; see the notes after them.", "values": {"bulk_modulus_GPa": 85.3, "shear_modulus_GPa": 15.7, "young_modulus_GPa": 44.4, "poisson_ratio": 0.41, "elastically_stable": true, "elastic_constants_GPa": {"C11": 125, "C12": 87.5, "C13": 66.6, "C22": 138, "C23": 77.7, "C33": 84.7, "C44": 46.0, "C55": 42.3, "C66": 1.4}, "density_g_per_cm3": 5.86, "hydrostatic_bulk_modulus_GPa": 80.4, "bulk_modulus_bounds_GPa": [80.4, 90.2], "shear_modulus_bounds_GPa": [5.8, 25.7], "universal_anisotropy_index": 17, "bulk_over_shear_modulus": 5.42, "young_moduli_along_x_y_z_GPa": [62.1, 57.4, 36.7], "linear_compressibilities_along_x_y_z_per_TPa": [2.92, 0.08, 9.44], "longitudinal_sound_speed_km_per_s": 4.26, "transverse_sound_speed_km_per_s": 1.64, "mean_sound_speed_km_per_s": 1.86, "debye_temperature_K": 205, "minimum_lattice_thermal_conductivity_W_per_m_K": 0.58}, "structure": {"cell": {"a": 7.745, "b": 7.073, "c": 5.701}, "sites": [["Sr", "4b", 0.2449, 0.167, 0], ["La", "2a", 0, 0.3609, 0.4941], ["Ta", "2a", 0, 0.6735, 0.9721], ["N", "2a", 0, 0.405, 0.0621], ["N", "2a", 0, 0.6662, 0.6345], ["N", "4b", 0.2183, 0.8053, 0.0495]], "relaxed_in": "r²SCAN", "starting_structure": "a calculated one from the Alexandria database"}, "ground_state": {"method": "r²SCAN", "program": "dft", "energy_above_hull_meV_per_atom": 18, "magnetic_order": "none"}, "notes_on_the_results": {"notes": ["The crystal is so anisotropic that its polycrystal's shear modulus, and what follows from that, is only a rough guide. The stiffness against the strain ε₆ is so near zero that a small error could make the crystal unstable.", "With so soft a strain, the shear modulus, and all that follows from that, is rough."]}, "run_times": {"this_property": ["r²SCAN relaxation in a fixed cell for the elastic constants, 7 runs (16 atoms, 72 k-points): from 18 s (4 steps) to 28 s (5 steps) on 16 vCPUs (AMD EPYC), summing to 2.9 min."]}}